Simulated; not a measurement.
{"formula": "PtZn5", "space_group": "Cmmm", "property": "Bader charges", "method": {"name": "r²SCAN, with Bader's analysis of the density", "program": "our DFT code", "known_error": "In our tests on over 100 crystals, our DFT code's and VASP's mean charges of an element differed by 0.01 e in the median, and by about 0.3 e at most, in perchlorates, where our DFT code's match a calculation with all the electrons."}, "notes": ["Sites are numbered by element in the order of the structure's list, and are given only where an element's atoms differ by 0.05 e or more.", "A Bader charge is not an oxidation state: in a salt it's usually smaller, and in an alloy it also counts how the atoms share the space.", "Our own script averages the atoms' charges, and gives any maximum of the density on a bond between two like atoms of a non-metal or metalloid to those atoms.", "Electrons between the atoms, as in an electride, count as an atom's unless the density has a maximum there.", "The values leave out spin–orbit coupling."], "caution": "The crystal's structure or ground state is in some doubt; see the notes after the results.", "structure": {"cell": {"a": 3.83, "b": 11.546, "c": 3.789}, "sites": [["Pt", "2a", 0, 0, 0], ["Zn", "2c", 0.5, 0, 0.5], ["Zn", "4i", 0, 0.3349, 0], ["Zn", "4j", 0, 0.1687, 0.5]], "relaxed_in": "r²SCAN", "starting_structure": "a calculated one from the Alexandria database"}, "values": {"mean_charges_e": {"Pt": -1.05, "Zn": 0.21}, "charges_of_unlike_sites_e": {"Zn1": 0.4, "Zn2": 0.19, "Zn3": 0.14}, "mean_basin_volumes_Å3": {"Pt": 20.2, "Zn": 12.7}}, "ground_state": {"method": "r²SCAN", "program": "our DFT code", "energy_above_hull_meV_per_atom": 55, "magnetic_order": "none"}, "notes_on_the_results": {"notes": ["The remaining notes are on the crystal's structure and ground state.", "Another structure of this formula, one from Alexandria in space group P-62m, lies 23 meV per atom below the crystal."]}, "run_times": {"this_property": ["Our DFT code, r²SCAN single point with Bader charges (6 atoms, 972 k-points): 30 s on 4 vCPUs (Intel Xeon)."]}}